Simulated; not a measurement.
{"formula": "RbNp2F7", "space_group": "Cmmm", "property": "effective masses", "method": {"name": "r²SCAN without spin–orbit coupling or phonons, as the bare bands' conductivity masses, averaged over each edge's carriers at 300 K", "program": "The DFT code and BoltzTraP2 26.3.1"}, "notes": ["A carrier's mass is the harmonic mean over directions.", "The distance to the next band is the least at one k-point, among the states within 0.1 eV of the edge.", "The moments are held in their order, which a real crystal may have lost at 300 K. Another order, even of nearly the same energy, can halve or double a heavy mass.", "Values are capped at 50 mₑ. A heavier mass is only rough, and the interpolation's noise can make it far too light.", "In reality an actinide's 5f bands are much changed by spin–orbit coupling and by correlation, which are left out, so the figures for any edge that is made of them are only a rough guide.", "Coordinates of k are in the reciprocal axes of the conventional cell.", "The remaining notes are on the crystal's structure and ground state.", "A partly filled 5f shell has several states in r²SCAN, and a calculation can end in one that is up to 0.1 eV per atom above the lowest, with another gap and another ranking of the magnetic orders.", "The ground state's moments on neptunium are the spins alone, without the orbital moments that spin–orbit coupling brings. The real moments on neptunium, and their order, may be quite different, or they may vanish.", "r²SCAN puts the filled 5f levels of neptunium too high and the empty ones too low, so the real gap may be much wider than r²SCAN's, as it was by 1.5 to 2 eV in our tests of three dioxides.", "With spin–orbit coupling a gap in r²SCAN is usually too narrow, so it needn't be nearer the real one than the gap without.", "r²SCAN can choose the wrong magnetic order, or give one to a crystal that really has none."], "caution": "Some of these results are doubtful; see the notes after them.", "structure": {"cell": {"a": 7.396, "b": 11.953, "c": 4.557}, "sites": [["Rb", "2a", 0, 0, 0], ["Np", "4j", 0, 0.3065, 0.5], ["F", "2c", 0.5, 0, 0.5], ["F", "4i", 0, 0.2689, 0], ["F", "8q", 0.1902, 0.1431, 0.5]], "relaxed_in": "r²SCAN", "starting_structure": "a calculated one from the Alexandria database"}, "values": {"electron_mass_mₑ": 0.65, "electron_masses_by_direction_mₑ": {"along c": 0.6, "along a": 0.66, "along b": 0.69}, "electron_density_of_states_mass_mₑ": 0.64, "effective_density_of_conduction_states_at_300_K_per_cm3": 1.3e+19, "conduction_bottom_at": "Γ", "distance_to_the_next_conduction_band_of_its_spin_eV": 0.37, "hole_mass_mₑ": "over 50", "hole_masses_by_direction_mₑ": {"along c": 22, "along a": "over 50", "along b": "over 50"}, "hole_density_of_states_mass_mₑ": 40, "effective_density_of_valence_states_at_300_K_per_cm3": 6.3e+21, "valence_top_at": "near k = (0.5, 0.5, 0.09)", "distance_to_the_next_valence_band_of_its_spin_eV": 0.01}, "ground_state": {"method": "r²SCAN", "program": "dft", "energy_above_hull_meV_per_atom": 128, "magnetic_order": "antiferromagnetic"}, "notes_on_the_results": {"notes": ["The valence band comes within 0.02 eV of its top at Γ too.", "Holes, whose edge lies at a point near k = (0.5, 0.5, 0.09): 21.5 mₑ along c, 110 along a and 1100 along b, with a harmonic mean of 53. Their band comes within 0.02 eV of that edge at Γ, where the gap counts as direct. Their density-of-states mass, with all bands and valleys, is 39.7 mₑ. At the edge's own wavevector, the next band of its spin lies 0.02 eV lower. Among the states within 0.1 eV of the edge, that vertical distance falls to about 0.01 eV.", "The gap of these bands, 1.49 eV, is well under HSE06's, 2.77, so their edges may be other states than the real ones, or have other shapes.", "The remaining notes are on the crystal's structure and ground state.", "A distortion to a lower symmetry strains the crystal by up to 0.7% and shifts atoms by up to 0.08 Å, which is averaged out in the structure that is given."], "on_the_method": {"known_error": "We have no test on magnets or on bands as narrow as its holes', whose masses depend strongly on the functional, and whose real carriers often hop as small polarons."}}, "run_times": {"this_property": ["r²SCAN single point with band energies, 6 runs (10 atoms, 200 k-points, spin-polarised): from 63 s to 2.3 min (both of those: bands at 320 k-points) on 16 vCPUs, summing to 9.8 min.", "BoltzTraP2, band interpolation and Boltzmann transport (10 atoms, 12 bands, 477 irreducible k-points): 9 s on 4 vCPUs (Intel Xeon).", "Together these used 2.6 vCPU-hours."]}}